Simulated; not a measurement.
{"formula": "Li2AgNbS4", "space_group": "Pmn2_1", "property": "orbital make-up of the electronic states", "method": {"name": "r²SCAN, with Löwdin's projections of the states", "program": "our DFT code", "known_error": "In our tests on 61 crystals, our DFT code and VASP agreed within 0.05 eV on a centre and 1 point on a share nine times in ten, but another choice of orbitals often changes a share by 10 to 60% of itself, and typically moves a centre by 0.1 eV, or by 0.3 for an early metal's d and 0.7 for a metal's p."}, "notes": ["Our DFT code projects the states on free atoms' orbitals, made orthogonal by Löwdin's method, and our own script averages over energy, so counts and shares are approximate.", "A shell's centre is the mean energy of the middle 80% of its filled states, over all its element's atoms, and its marks are the means around their 10% and 90% points. Its count includes its share of the bonds, so a formally empty shell has one too.", "Energies are from the valence-band top, and states are counted down to −12 eV, or −17 for Nb 4d and S 3p. A shell may have gaps between its marks, so its centre is a mean and needn't be a level. Weight in a distant band can pull a mark far out, and the centre too.", "The shares of the highest filled and the lowest empty state are means over any states that are degenerate with them. Those within 0.3 eV can differ, since a flatter band nearby can outweigh that state.", "The rest of the states lies in shells that aren't named, such as most elements' outer s, or in no orbital, as between the atoms. Most metals' empty p shells aren't projected on, so their neighbours' counts and shares take in part of that weight.", "The remaining notes are on the crystal's structure and ground state.", "r²SCAN puts Cu's and Ag's filled d levels too high, so such a compound's gap is typically 0.6 to 1.1 eV too narrow, and can close."], "values": {"filled_shells": {"Ag 4d": {"electrons_per_atom": 9.8, "centre_eV": -2.61, "lower_mark_eV": -3.6, "upper_mark_eV": -0.6}, "Nb 4d": {"electrons_per_atom": 3.8, "centre_eV": null, "lower_mark_eV": null, "upper_mark_eV": -1.1}, "S 3p": {"electrons_per_atom": 4.8, "centre_eV": -2.08, "lower_mark_eV": -3.5, "upper_mark_eV": -0.4}}, "shares_within_0.3_eV_of_the_valence_band_top_percent": {"S 3p": 70, "Ag 4d": 25, "Nb 4d": 2, "the rest": 3}, "shares_within_0.3_eV_of_the_conduction_band_bottom_percent": {"Nb 4d": 61, "S 3p": 24, "Ag 4d": 1, "the rest": 13}, "shares_of_the_highest_filled_state_percent": {"S 3p": 77, "Ag 4d": 20, "Nb 4d": 1, "the rest": 2}, "shares_of_the_lowest_empty_state_percent": {"Nb 4d": 60, "S 3p": 22, "Ag 4d": 1, "the rest": 17}}, "structure": {"cell": {"a": 7.933, "b": 6.874, "c": 6.541}, "sites": [["Li", "4b", 0.2475, 0.1679, 0], ["Ag", "2a", 0, 0.3485, 0.4939], ["Nb", "2a", 0, 0.6744, 0.0022], ["S", "2a", 0, 0.3559, 0.1061], ["S", "2a", 0, 0.6897, 0.6538], ["S", "4b", 0.2358, 0.8288, 0.1226]], "relaxed_in": "r²SCAN", "starting_structure": "a calculated one from the Alexandria database"}, "ground_state": {"method": "r²SCAN", "program": "our DFT code", "energy_above_hull_meV_per_atom": 9, "magnetic_order": "none"}, "notes_on_the_results": {"notes": ["Part of Nb 4d lies far down, among the s bands, which pull its lower mark down to −8.0 eV, and can pull its centre too, which comes out at −2.75 eV, so neither is given as a value."]}, "run_times": {"this_property": ["Our DFT code, r²SCAN single point with density of states (16 atoms, 4×4×4 k-mesh, 504-point k-mesh for the density of states): 46 s on 16 vCPUs (Intel Xeon)."]}}